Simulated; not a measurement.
{"formula": "V3Ru2Pt3", "space_group": "Immm", "property": "plasma frequency and Fermi velocity", "method": {"name": "r²SCAN", "program": "The DFT code and BoltzTraP2 26.3.1", "known_error": "In our tests on 28 metals, its plasma frequencies missed the measured ones by 13% in the median and were mostly too high, most of all in the magnets Fe and FeSn, at 1.7 and 2.6 times the measured."}, "notes": ["BoltzTraP2 interpolated the bands from 1993 irreducible k-points. The sums over the Fermi surface are at 300 K, without spin–orbit coupling. The plasma frequency is Drude's, unscreened. All electrons are taken to have one mean free path λ, which isn't calculated. Correlations that make electrons heavier are left out.", "These are the figures of the magnetic order that is given, and can change much with that order.", "The remaining notes are on the crystal's structure and ground state.", "r²SCAN can give a metal moments that are too large, or that the real one lacks, and can choose the wrong order.", "r²SCAN's large moments on V made several metals' volumes over 5% too large in our tests."], "caution": "The crystal's structure or ground state is in some doubt; see the notes after the results.", "structure": {"cell": {"a": 3.788, "b": 3.909, "c": 15.322}, "sites": [["V", "2a", 0, 0, 0], ["V", "4j", 0.5, 0, 0.3616], ["Ru", "4i", 0, 0, 0.2537], ["Pt", "2c", 0.5, 0.5, 0], ["Pt", "4j", 0.5, 0, 0.1224]], "relaxed_in": "r²SCAN", "starting_structure": "a calculated one from the Alexandria database"}, "values": {"plasma_frequency_eV": 2.73, "rms_fermi_velocity_1e5_m_per_s": 2.3, "resistivity_times_mean_free_path_1e-16_ohm_m2": 18.5, "lowest_plasma_frequency_eV": 1.94, "highest_plasma_frequency_eV": 3.17, "resistivity_times_mean_free_path_along_best_axis_1e-16_ohm_m2": 15.2, "resistivity_times_mean_free_path_along_worst_axis_1e-16_ohm_m2": 29.5}, "ground_state": {"method": "r²SCAN", "program": "dft", "energy_above_hull_meV_per_atom": 62, "magnetic_order": "antiferromagnetic"}, "notes_on_the_results": {"notes": ["The plasma frequency is 3.17 eV along b, 2.93 along a and 1.94 along c, with a root mean square of 2.73. On their own k-mesh, these sums have 0.77 states per eV and atom at the Fermi level.", "The resistivity times λ is 15.2 × 10⁻¹⁶ Ω m² along b, 16.1 along a and 29.5 along c, with a harmonic mean of 18.5.", "The remaining notes are on the crystal's structure and ground state.", "In its magnetic order, a distortion shifts atoms by up to 0.01 Å, which is averaged out in the structure that is given."]}, "run_times": {"this_property": ["r²SCAN single point with band energies, 14 runs (16 atoms, 400 k-points, spin-polarised): from 76 s (bands at 110 k-points) to 2.7 min (bands at 320 k-points) on 16 vCPUs (AMD EPYC), summing to 27 min.", "BoltzTraP2, band interpolation and Boltzmann transport, 4 runs (16 atoms): from 5 s (24 bands, 110 irreducible k-points) to 26 s (28 bands, 1,993 irreducible k-points) on 4 vCPUs (AMD EPYC), summing to 46 s.", "Together these used 7.3 vCPU-hours."]}}